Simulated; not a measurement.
{"formula": "ScInSeS", "space_group": "R3m", "property": "large polarons", "method": {"name": "r²SCAN, by Fröhlich's model and Feynman's solution of it, from the band masses, the Born charges and the vibrations at Γ", "program": "dft", "known_error": "In our tests on six simple semiconductors and halides, the electrons' coupling lay within 20% of the value that follows from measurements in five (listed by Devreese, arXiv:cond-mat/0004497) and was half of it in CuCl (whose measured phonon we took from memory), and holes, edges of d or f bands and compounds of Pb, Bi or Po weren't tested."}, "notes": ["Spin–orbit coupling is left out. Where an edge is made of the levels of In or Se, other than s levels, it can change that carrier's mass severalfold, and the other values change with the mass.", "Masses are in electron masses, at the polar phonons' energy from each band edge, and α is the Fröhlich coupling. The model leaves out short-range forces, which can trap a carrier whatever its α.", "Here k is in the reciprocal vectors of the cell that is given."], "caution": "Some of these results are doubtful; see the notes after them.", "values": {"electron_frohlich_coupling": 1.5, "electron_polaron_binding_meV": 37, "electron_polaron_mass_m_e": 0.75, "hole_frohlich_coupling": 1.15, "hole_polaron_binding_meV": 28, "hole_polaron_mass_m_e": 0.43, "mean_longitudinal_polar_phonon_meV": 24}, "structure": {"cell": {"a": 3.826, "c": 23.151}, "sites": [["Sc", "3a", 0, 0, 0], ["In", "3a", 0, 0, 0.1696], ["Se", "3a", 0, 0, 0.5954], ["S", "3a", 0, 0, 0.3896]], "relaxed_in": "r²SCAN", "starting_structure": "a calculated one from the Alexandria database"}, "ground_state": {"method": "r²SCAN", "program": "dft", "energy_above_hull_meV_per_atom": 78, "magnetic_order": "none"}, "notes_on_the_results": {"notes": ["ε∞ is 10.04 and ε₀ is 37.4, and 1/ε∞ − 1/ε₀, as a mean over directions, is 0.0724. The longitudinal polar modes that screen most lie between 10 and 41 meV. One mean stands for them only roughly.", "Electrons, at the zone-boundary point k = (0, 0.5, 1): the conductivity mass is 0.50, and α uses ⟨√m⟩² = 0.69. Summed over the polar modes, α is 1.50, and with a mean phonon of 24 meV the length √(ħ/2mω) is 15.2 Å. The polaron is bound by 36.6 meV, and its mass is 0.75. With the band's anisotropy, the coupling is taken to add to the polaron's mass as α = 2.08 would in a round band. By direction and band, the masses run from about 0.21 to 2.0 or more, so one mass stands for them only roughly.", "Holes, at the zone-boundary point k = (0, 0, 1.5): the conductivity mass is 0.33, and α uses ⟨√m⟩² = 0.42. Summed over the polar modes, α is 1.15, and with a mean phonon of 24 meV the length √(ħ/2mω) is 19.5 Å. The polaron is bound by 28.2 meV, and its mass is 0.43. With the band's anisotropy, the coupling is taken to add to the polaron's mass as α = 1.53 would in a round band. By direction and band, the masses run from about 0.14 to 0.88 or more, so one mass stands for them only roughly.", "With so narrow a calculated gap, ε∞ and a light band's mass can be far off, and the polarons' values with them.", "The remaining notes are on the crystal's structure and ground state.", "At its size, the gap in r²SCAN is typically 20 to 40% too narrow, by our tests, and can be under half the real one."]}, "run_times": {"this_property": ["r²SCAN DFPT Γ-point phonons, permittivity and Born charges with their ground state (4 atoms, 196 k-points, 784-point k-mesh for the density and further k-points of its own for the field's response): 91 s on 4 vCPUs (Intel Xeon).", "r²SCAN single point with band energies, 3 runs (4 atoms, 256 k-points): from 8 s (bands at 6 k-points) to 15 s (bands at 98 k-points) on 4 vCPUs (Intel Xeon), summing to 37 s.", "Together these used 8.5 vCPU-minutes."]}}